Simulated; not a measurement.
{"formula": "La3Te4", "space_group": "I-43d", "property": "Raman spectrum", "method": {"name": "harmonic modes at Γ, from force constants by displacements in r²SCAN+rVV10", "program": "The DFT code, with our own scripts for the modes and their symmetries", "known_error": "In our tests on 8 metals, half of 23 measured Raman lines were met within 2.1%, but three were 13 to 15% off."}, "notes": ["Only a few kinds of bond are examined in naming a mode's motion, so it may also stretch others.", "The lines' areas aren't calculated.", "The k-points can move a metal's low modes far: in our tests a denser mesh raised one by half in one metal, and made a large imaginary one real in another.", "The values leave out spin–orbit coupling."], "caution": "Some of these results are doubtful; see the notes after them.", "structure": {"cell": {"a": 9.657}, "sites": [["La", "12a", 0.375, 0, 0.25], ["Te", "16c", 0.0755, 0.0755, 0.0755]], "relaxed_in": "r²SCAN+rVV10", "starting_structure": "a measured one from the Crystallography Open Database"}, "values": {"lines_allowed_by_symmetry": 9, "strongest_line_cm-1": null, "strongest_line_percent_of_area": null, "strongest_line_efficiency_1e-9_per_cm_per_sr": null, "total_efficiency_1e-9_per_cm_per_sr": null, "lines": [{"frequency_cm-1": 55, "symmetry": "E", "kinetic_energy_and_motion": "La 95%"}, {"frequency_cm-1": 65, "symmetry": "T2", "kinetic_energy_and_motion": "La 55%, Te 45%"}, {"frequency_cm-1": 70, "symmetry": "T2", "kinetic_energy_and_motion": "La 64%, Te 36%"}, {"frequency_cm-1": 94, "symmetry": "A1", "kinetic_energy_and_motion": "Te 100%"}, {"frequency_cm-1": 100, "symmetry": "T2", "kinetic_energy_and_motion": "Te 54%, La 46%"}, {"frequency_cm-1": 115, "symmetry": "T2", "kinetic_energy_and_motion": "Te 72%, La 28%"}, {"frequency_cm-1": 119, "symmetry": "E", "kinetic_energy_and_motion": "Te 99%"}, {"frequency_cm-1": 126, "symmetry": "T2", "kinetic_energy_and_motion": "La 62%, Te 38%; stretches La–Te"}, {"frequency_cm-1": 128, "symmetry": "E", "kinetic_energy_and_motion": "Te 96%"}], "optical_modes_by_where_symmetry_allows_them": {"Raman": "A1 + 3E", "Raman and infrared": "5T2", "neither Raman nor infrared": "2A2 + 5T1"}}, "ground_state": {"method": "r²SCAN+rVV10", "program": "dft", "energy_above_hull_meV_per_atom": 1, "magnetic_order": "none"}, "notes_on_the_results": {"notes": ["In r²SCAN+rVV10 the crystal has no gap, so any laser would be in resonance.", "A separate calculation of its harmonic spectrum, by frozen waves, found no imaginary mode at its own wavevectors."]}, "run_times": {"this_property": ["r²SCAN+rVV10 finite-difference Γ-point phonons with their ground state (14 atoms, 6×6×6 k-mesh): 5.4 min on 16 vCPUs (AMD EPYC)."]}}